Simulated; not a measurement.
{"formula": "UO2", "space_group": "Fm-3m", "property": "the elastic constants, and the bulk, shear and Young's moduli", "method": {"name": "small strains, starting from the crystal as relaxed in r²SCAN+rVV10", "program": "our DFT code", "run_in": "r²SCAN+rVV10", "as_run": ["Our DFT code strained the relaxed crystal, in r²SCAN+rVV10."], "in_general": "The cell is strained slightly along each independent direction, its atoms are relaxed, and the elastic constants are read from the stresses, in the ground state's own method and magnetic order. The moduli are Hill's means for a dense polycrystal at 0 K. They say how a perfect crystal gives at first, and nothing of when it yields or breaks. Our DFT code, VASP or ABINIT gives the forces and stresses, and our own scripts fit the constants to them. Outside our DFT code they also relax the atoms, and they correct VASP's stress for its cutoff.", "caveats": ["A shear can turn the partly filled f orbitals, and so soften the crystal far more here than it really does, or even make it seem unstable."]}, "notes": ["Our DFT code strained the relaxed crystal, in r²SCAN+rVV10.", "A shear can turn the partly filled f orbitals, and so soften the crystal far more here than it really does, or even make it seem unstable."], "values": {"bulk_modulus_in_GPa": 204, "shear_modulus_in_GPa": 89, "Young's_modulus_in_GPa": 234}, "structure": {"cell": {"a": 5.451}, "sites": [["U", "4a", 0, 0, 0], ["O", "8c", 0.25, 0.25, 0.25]], "relaxed_in": "r²SCAN+rVV10", "starting_structure": "a measured one from the Crystallography Open Database"}, "notes_on_the_results": {"notes": ["Elastic constants in GPa (atoms relaxed under strains of about 1%, averaged over magnetic domains): C₁₁ = 376, C₁₂ = 118, C₄₄ = 69.7.", "A polycrystal, by Hill's mean: bulk modulus 204 GPa, shear modulus 89.4 GPa, Young's modulus 234 GPa, Poisson's ratio 0.31."]}, "run_times": {"this_calculation": ["Our DFT code, r²SCAN+rVV10 relaxation in a fixed cell for the elastic constants, 9 runs (6 atoms, 3,240 k-points, spin-polarised): from 48 s (1 step) to 4.8 min (3 steps) on 16 vCPUs (AMD EPYC), summing to 27 min."]}}